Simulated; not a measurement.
{"formula": "TmCr2Si2", "space_group": "I4/mmm", "property": "altermagnetism and spin splitting", "method": {"name": "r²SCAN", "program": "our DFT code", "known_error": "Its classing of a given order agreed with a second analysis for all 137 antiferromagnets in our tests, so it is as sure as the calculated order and structure."}, "notes": ["In the calculated order, spins are opposed in all of the Cr–Cr pairs at 2.78 Å and in none at 3.93 Å. The real crystal's pattern can be another.", "The class leaves out the moments of the 4f electrons that are held in the core, and so holds only while those have no order of their own.", "The remaining notes are on the crystal's structure and ground state.", "Tm is calculated as trivalent, with its 4f electrons held in the core, so their moment and levels are left out. Its PAW file is pslibrary's, regenerated with an added f projector that was set by agreement with VASP.", "r²SCAN can give a metal moments that are too large, or that the real one lacks, and can choose the wrong order.", "r²SCAN's large moments on Cr made several metals' volumes over 5% too large in our tests."], "structure": {"cell": {"a": 3.933, "c": 10.654}, "sites": [["Tm", "2a", 0, 0, 0], ["Cr", "4d", 0, 0.5, 0.25], ["Si", "4e", 0, 0, 0.3894]], "relaxed_in": "r²SCAN", "starting_structure": "a calculated one from the Materials Project"}, "values": {"is_altermagnet_without_4f_moments": false, "largest_spin_moment_within_a_sphere_without_4f_moments_μB": 2.78}, "ground_state": {"method": "r²SCAN", "program": "our DFT code", "energy_above_hull_meV_per_atom": 0, "magnetic_order_without_4f_moments": "antiferromagnetic"}, "notes_on_the_results": {"notes": ["It isn't an altermagnet, since an inversion takes one spin's atoms to the other's, which makes the two spins' bands the same at every k-point. None of the orders that were searched is one."]}}